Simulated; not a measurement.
{"formula": "Na2Ti6O13", "space_group": "C2/m", "property": "band gap under pressure", "method": {"name": "r²SCAN, from cells of slightly less and more volume with the shape and atoms relaxed, at 0 K", "program": "dft", "known_error": "In our tests of r²SCAN on nine mostly stiff crystals without moments, the gap's dE/d ln V was on average 1.0 eV from the measured one and its dE/dP 7 meV per GPa, though a soft crystal's error per GPa can be many times that."}, "notes": ["The remaining notes are on the crystal's structure and ground state.", "In a wide-gap oxide of Ti, V, Nb, Ta, Mo or W, the gap in r²SCAN is typically 0 to 15% below the measured edge of absorption, by our tests."], "values": {"gap_slope_with_pressure_meV_per_GPa": 19.6, "gap_slope_with_log_volume_eV": -2.39, "least_direct_gap_slope_with_log_volume_eV": -2.33, "hydrostatic_bulk_modulus_GPa": 122}, "structure": {"cell": {"a": 15.103, "b": 3.727, "c": 9.204, "beta": 98.97}, "sites": [["Na", "4i", 0.4618, 0, 0.2667], ["Ti", "4i", 0.1148, 0, 0.0956], ["Ti", "4i", 0.1655, 0, 0.4356], ["Ti", "4i", 0.227, 0, 0.7696], ["O", "2a", 0, 0, 0], ["O", "4i", 0.0699, 0, 0.2917], ["O", "4i", 0.1262, 0, 0.6141], ["O", "4i", 0.1625, 0, 0.9127], ["O", "4i", 0.2407, 0, 0.2464], ["O", "4i", 0.2974, 0, 0.571], ["O", "4i", 0.3557, 0, 0.8819]], "relaxed_in": "r²SCAN", "starting_structure": "a measured one from the Crystallography Open Database"}, "ground_state": {"method": "r²SCAN", "program": "dft", "energy_above_hull_meV_per_atom": 0, "band_gap_eV": 3.46, "magnetic_order": "none"}, "notes_on_the_results": {"notes": ["With 2% less and more volume (steps of 0.02 in ln V), and the shape and atoms relaxed, the pressure changes by +2.55 and −2.33 GPa, which is a bulk modulus of 122 GPa. Each 1% of volume changes a by 0.61%, b by 0.20% and c by 0.24%, and the angles too.", "The r²SCAN gap changes by +46 meV when squeezed and by −50 meV when stretched, so dE/d ln V is −2.39 eV and dE/dP is 19.6 meV per GPa.", "The least direct gap changes by +45 meV when squeezed and by −48 meV when stretched, so its dE/d ln V is −2.33 eV and its dE/dP is 19.2 meV per GPa."]}, "run_times": {"this_property": ["r²SCAN relaxation in a fixed cell, 7 runs (21 atoms, 150 k-points): from 19 s (4 steps) to 31 s (7 steps) on 16 vCPUs (AMD EPYC), summing to 3.0 min.", "r²SCAN single point with band energies, 3 runs (21 atoms, bands at 33 k-points): from 7 s (48 k-points) to 8 s (36 k-points) on 16 vCPUs (AMD EPYC), summing to 22 s.", "Together these used 54 vCPU-minutes."]}}